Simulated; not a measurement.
{"formula": "Rb3PuSb2Te6", "space_group": "C2/m", "property": "magnetic ordering temperature, exchange couplings and magnons", "method": {"name": "r²SCAN+rVV10 fit to collinear orders' energies, with a classical Monte Carlo", "program": "The DFT code and UppASD 6.0.2", "known_error": "Our tests had too few crystals with such spins to give its error."}, "notes": ["These values belong to the calculated collinear order, which may well not be the real one, and another order would have others.", "The couplings are from the energies of collinear orders, with the relaxed crystal held. 10 runs were made, in cells of up to 24 atoms. The k-meshes have 24 to 30 points.", "The Curie–Weiss temperature is much rougher than an ordering temperature, and can have the wrong sign where couplings compete.", "With the same couplings, quantum spins S would have mean-field and Curie–Weiss temperatures (S + 1)/S times as large as these classical ones.", "The remaining notes are on the crystal's structure and ground state.", "A partly filled 5f shell has several states in r²SCAN, and a calculation can end in one that is up to 0.1 eV per atom above the lowest, with another gap and another ranking of the magnetic orders.", "With moments on an open 5f shell, the gap in r²SCAN+rVV10 was typically one to two thirds of HSE06's in our tests, both without spin–orbit coupling, which may narrow them.", "r²SCAN+rVV10 can choose the wrong magnetic order, or give one to a crystal that really has none."], "caution": "Some of these results are doubtful; see the notes after them.", "values": {"neel_temperature_K": null}, "structure": {"cell": {"a": 7.857, "b": 13.613, "c": 8.827, "beta": 107.39}, "sites": [["Rb", "2a", 0, 0, 0], ["Rb", "4g", 0, 0.3344, 0], ["Pu", "2d", 0, 0.5, 0.5], ["Sb", "4h", 0, 0.1672, 0.5], ["Te", "4i", 0.2273, 0, 0.7017], ["Te", "8j", 0.2368, 0.3305, 0.7003]], "relaxed_in": "r²SCAN+rVV10", "starting_structure": "a calculated one from the Alexandria database"}, "ground_state": {"method": "r²SCAN+rVV10", "program": "dft", "energy_above_hull_meV_per_atom": 3, "magnetic_order": "antiferromagnetic", "kind_of_order_is_decided_in_this_method": false}, "notes_on_the_results": {"notes": ["Because of the f moments of Pu, none of the figures below is given as a value.", "They are fitted to E = −Σ J e·e over pairs of unit vectors, so a positive J favours parallel spins. There are 3 couplings, out to 8.8 Å, which take in those of longer bonds. Of the couplings, 1 is too small to tell from none, and taken as none. The fit misses the energies by 0.08 meV per spin, where those energies span 16 meV per spin. The spins are Pu 5.0 μB, by the orders' net moments. Spin–orbit coupling is left out, and the functional describes the f moments of Pu badly, so what follows may be far from the truth. One of the orders lies 16 meV per spin below the calculated order.", "The chief couplings in meV, each with the first atom's number of such neighbours and how their spins lie: Pu–Pu +4.02 (4 at 7.86 Å, opposed), −2.73 (2 at 7.86 Å, parallel).", "All of one atom's couplings add up to: Pu −21.6 meV. In such a sum each counts as positive where it favours this order. In the model, parallel spins lie 16 meV per spin below this order, with the structure held.", "Cooled in UppASD, the model ends in a spiral or canted state, 16 meV per spin below this order. In that state the Pu–Pu pairs at 7.86 Å that are opposed in this order have a mean cosine of +0.71, and the Pu–Pu pairs at 7.86 Å that are parallel in this order have a mean cosine of 0.00.", "In a classical Monte Carlo (UppASD) the cooled state orders at 11 K, against 44 K in mean field. That state isn't the collinear order that was calculated. In one direction its order has next to no stiffness, since its layers or chains are hardly coupled or since couplings cancel, and a lone layer or chain of such spins never quite orders. So the Monte Carlo's figure is only an estimate: the temperature at which the order spreads across the finite sample that was simulated, or across one of its layers. Whether and where the real crystal orders would depend on its anisotropy and on quantum fluctuations, which are left out. The Curie–Weiss temperature is +41 K for these classical spins.", "The remaining notes are on the crystal's structure and ground state.", "The ground state's moments on plutonium are the spins alone, without the orbital moments that spin–orbit coupling brings. The real moments on plutonium, and their order, may be quite different, or they may vanish.", "The magnetic order is undecided, since the lowest states are too close to rank with confidence.", "The gap depends on the order: in r²SCAN+rVV10 and on the same k-points, another state, with a net moment of 5.0 μB per formula unit, has a gap that is 0.06 eV narrower."]}, "run_times": {"this_property": ["r²SCAN+rVV10 single point, 10 runs (24 atoms, spin-polarised): from 3.9 min (30 k-points) to 27 min (24 k-points) on 16 vCPUs, summing to 2.0 h.", "UppASD, classical Heisenberg Monte Carlo temperature scan with the model's ground state (2 spins and 6 couplings per cell, supercells of some thousands of spins): 2.0 min on 16 vCPUs (AMD EPYC).", "Together these used 32 vCPU-hours."]}}